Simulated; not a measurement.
{"formula": "C10H4Cl6N2", "space_group": "C2/c", "property": "spin–orbit splittings at the band edges", "method": {"name": "r²SCAN with spin–orbit coupling", "program": "dft", "known_error": "In our tests on 11 semiconductors with no atom heavier than tellurium, r²SCAN's split-off energies were typically 5% under the measured ones (in Carrier and Wei, arXiv:cond-mat/0403409), while its gaps are usually too narrow, and its spin splittings have had only one test against measurement (Sakano et al., arXiv:1205.3005)."}, "notes": ["The bands, and so the gap, were made self-consistent with spin–orbit coupling, with no atom moved.", "The crystal has an inversion, which with time reversal keeps every level twofold, so no band's spins are split.", "Coordinates of k are in the reciprocal axes of the conventional cell.", "The remaining notes are on the crystal's structure and ground state.", "In a crystal of molecules, the gap in r²SCAN+rVV10 was typically 35 to 45% narrower than by G₀W₀ in our tests."], "values": {"r²SCAN_gap_without_the_coupling_eV": 3.02, "r²SCAN_gap_with_the_coupling_eV": 3.02, "valence_top_at": "near k = (0.17, 0.5, 0)", "conduction_bottom_at": "near k = (0.04, 0.29, −0.04)", "valence_spin_splitting_meV": 0, "valence_spin_splitting_coefficient_α_eV_Å": 0, "conduction_spin_splitting_meV": 0, "conduction_spin_splitting_coefficient_α_eV_Å": 0}, "structure": {"cell": {"a": 19.598, "b": 6.562, "c": 10.494, "beta": 111.09}, "sites": [["C", "4e", 0, 0.0465, 0.25], ["C", "4e", 0, 0.8294, 0.25], ["C", "8f", 0.0508, 0.1472, 0.3629], ["C", "8f", 0.0931, 0.1802, 0.9578], ["C", "8f", 0.0979, 0.034, 0.4678], ["C", "8f", 0.1433, 0.3195, 0.0696], ["H", "8f", 0.0523, 0.3125, 0.3655], ["H", "8f", 0.1375, 0.1074, 0.5555], ["N", "8f", 0.0466, 0.2797, 0.8543], ["Cl", "8f", 0.0891, 0.4833, 0.1296], ["Cl", "8f", 0.1962, 0.4715, 0.997], ["Cl", "8f", 0.2034, 0.1832, 0.2119]], "relaxed_in": "r²SCAN+rVV10", "starting_structure": "a measured one from the Crystallography Open Database"}, "ground_state": {"method": "r²SCAN+rVV10", "program": "dft", "energy_above_hull_meV_per_atom": 224, "magnetic_order": "none"}, "notes_on_the_results": {"notes": ["Without the coupling, neither edge is a threefold level that lies clear of the other bands, so no split-off energy is given.", "The remaining notes are on the crystal's structure and ground state.", "Another structure of this formula, a measured one (COD 2211775) in space group P2_1/c, made of separate C₅H₂NCl₃ molecules, lies 11 meV per atom below the crystal."]}, "run_times": {"this_property": ["r²SCAN single point (44 atoms, 16 k-points): 25 s on 4 vCPUs (Intel Xeon).", "r²SCAN single point (44 atoms, 72 k-points): 10 s on 16 vCPUs (AMD EPYC).", "r²SCAN single point with band energies, 3 runs (44 atoms, 16 k-points): from 7 s (bands at 18 k-points) to 15 s (bands at 53 k-points) on 16 vCPUs, summing to 31 s.", "r²SCAN+SOC single point with band energies (44 atoms, 16 k-points, with a search for the band edges over many further k-points): 15 s on 16 vCPUs (AMD EPYC).", "Together these used 17 vCPU-minutes."]}}